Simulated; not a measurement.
{"formula": "Ga5P3Se3", "space_group": "Pmm2", "property": "band gap", "method": {"name": "HSE06, without phonons or spin–orbit coupling, but for the values that name the coupling", "program": "dft", "known_error": "In our tests on 150 semiconductors to which it gave 1 to 4 eV, HSE06 missed the measured gap by 0.3 eV on average, and was up to about 1 eV too narrow in ionic ones."}, "notes": ["Coordinates of k are in the reciprocal axes of the conventional cell."], "structure": {"cell": {"a": 3.86, "b": 11.578, "c": 5.509}, "sites": [["Ga", "1a", 0, 0, 0], ["Ga", "2g", 0, 0.3365, 0.0084], ["Ga", "2h", 0.5, 0.1632, 0.4969], ["P", "1c", 0.5, 0, 0.7516], ["P", "2g", 0, 0.1667, 0.2493], ["Se", "1b", 0, 0.5, 0.2591], ["Se", "2h", 0.5, 0.3412, 0.7306]], "relaxed_in": "r²SCAN", "starting_structure": "a calculated one, made by putting other elements into a structure from the Materials Project or the Crystallography Open Database and relaxing it with the learned potential PET-OMat"}, "values": {"band_gap_eV": 1.59, "gap_type": "indirect", "valence_top_at": "zone-boundary point k = (0, 0.5, 0)", "conduction_bottom_at": "zone-boundary point k = (0, 0.5, 0.5)", "least_direct_gap_eV": 1.7, "least_direct_gap_at": "Γ", "band_gap_with_spin_orbit_eV": 1.58}, "ground_state": {"method": "r²SCAN", "program": "dft", "energy_above_hull_meV_per_atom": 6, "band_gap_eV": 1.08, "magnetic_order": "none"}, "notes_on_the_results": {"notes": ["The gap with spin–orbit coupling is HSE06's, less the 0.01 eV that the coupling takes from the gap in r²SCAN on this structure."]}, "run_times": {"this_property": ["HSE06 single point with band energies (11 atoms, 64 k-points, bands at 4 k-points): 40 s on 16 vCPUs (AMD EPYC).", "r²SCAN+SOC single point with band energies (11 atoms, 32 k-points, with a search for the band edges over many further k-points): 57 s on 16 vCPUs (AMD EPYC).", "Together these used 26 vCPU-minutes.", "Of these, the runs added for a study of the band edges with spin–orbit coupling (methods run: r²SCAN+SOC) used 15 vCPU-minutes.", "A calculation may also rest on runs that weren't added for it."]}}